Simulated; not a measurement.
{"formula": "CuAlSe2", "space_group": "I-42d", "property": "each d shell's own U and V, and the gap and moments with them", "method": {"name": "linear response for U and V in r²SCAN, starting from the crystal as relaxed in r²SCAN", "program": "dft", "settings": {"element": "Cu"}, "run_in": "r²SCAN+U+V", "as_run": ["Linear response in the DFT code, in r²SCAN, gives this crystal no U. Cu has a full d shell, with every orbital at least 97% filled, and a full shell barely responds to a shift of its levels, so that a U from it would mean nothing."], "in_general": "U, the repulsion within a d shell, and V, that with the ligands' p shells, come from their occupations' response to shifted levels, self-consistently in r²SCAN, on the ground state's structure and magnetic order. A U belongs to its functional and orbitals, here the 2+ ions'. Gaps missed measured ones by 0.4 eV on average in chlorides, bromides and chalcogenides, and 1 in oxides. MnF₂'s is over 3 eV too narrow. The DFT code calculates the states, their responses and each U and V. Our own scripts take means, gaps and orbitals' shares from its outputs, and the middle of any V that it gives only as a range."}, "structure": {"cell": {"a": 5.595, "c": 11.049}, "sites": [["Cu", "4a", 0, 0, 0], ["Al", "4b", 0, 0, 0.5], ["Se", "8d", 0.2526, 0.25, 0.125]], "relaxed_in": "r²SCAN", "starting_structure": "a measured one from the Crystallography Open Database"}, "values": {"mean_U_by_linear_response_in_r²SCAN_in_eV": null, "mean_V_to_the_ligands_by_linear_response_in_r²SCAN_in_eV": null, "band_gap_by_r²SCAN+U+V_in_eV": null, "band_gap_by_r²SCAN+U_with_its_own_U_and_no_V_in_eV": null, "largest_moment_of_an_atom_by_r²SCAN+U+V_in_μB": null}, "notes_on_the_results": {"notes": ["Linear response in the DFT code, in r²SCAN, gives this crystal no U. Cu has a full d shell, with every orbital at least 97% filled, and a full shell barely responds to a shift of its levels, so that a U from it would mean nothing."]}, "run_times": {"this_calculation": ["r²SCAN+U+V ground state (8 atoms, 2×2×2 k-mesh): 5 s on 16 vCPUs (Intel Xeon)."]}}